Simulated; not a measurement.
{"material": "amorphous Ga₃₈Bi₃₆Te₂₆ oxide", "family": "optical oxide films and glasses", "design": {"base": "Te", "second": "Ga", "second_percent": 38, "third": "Bi", "third_percent": 36, "fourth": null, "fourth_percent": 0}, "nominal_atomic_percent": {"Bi": 13.69, "Ga": 14.45, "O": 61.98, "Te": 9.89}, "method": "One cell of this glass, which learned potentials quenched from the melt and DFT then relaxed. One cell's values scatter about the glass's. Springs kept the hot anions from pairing. So fast a quench leaves more disorder than a real glass has, and the composition may really crystallise or unmix. VASP then calculated the cells in r²SCAN+rVV10 at one k-point, without spin. A cell counts as relaxed if no force is over 0.15 eV/Å. A learned potential proposes how the ions follow a strain or a field, and directions in which it slides are pinned. That can leave one cell's modulus a fifth too high. The moduli are Voigt's averages, an upper bound. Neighbours are counted within 1.32 times the cation's usual distance to its three nearest anions, and their means are over the cations. The mean bond length averages each kind of bond's median. The formation energy is from the elements' crystals and molecules, whose runs had their own cutoff and k-meshes, with no correction. The electrons' responses are plain r²SCAN's. ε∞ and the Born charges are from our DFT code, by perturbation theory on a 3×3×3 mesh, and the ions' part of κ from its r²SCAN+rVV10 forces at one k-point. For the charges and the ions' part, our DFT code first relaxed each cell's atoms and volume again, in r²SCAN+rVV10. ε∞, the other values and any relaxed structure shown are of the cells as VASP had relaxed them. The spectrum is VASP's, of independent electrons on a 2×2×2 mesh, with the empty bands raised by HSE06's shift. Tauc's line is fitted where α is 30,000 to 200,000 per cm, and no gap is given where it ends well below the cells' lowest transitions. The index is at 633 nm, from our DFT code's ε∞, with that spectrum's dispersion.", "check_against_measurements": {"summary": "Against measurements on dense films and bulk glasses of oxides and oxynitrides, this method's mean error, and its root-mean-square error in a change, were: density 1% low and 5% (45 cases); Young's modulus 18% low and 21% (29 cases); index 1% high and 3% (34 cases); dielectric constant κ 3% low and 37% (76 cases); Tauc gap 13% low and 23% (31 cases, and 1 with no value). Over amorphous materials of all sorts, they were 1% high and 2% for 50 bond lengths, and 1% high and 13% for 53 coordination numbers. No formation energy or thermal conductivity was compared. Those cases had ε∞, the Born charges and the forces from VASP, so the index and κ with our DFT code's haven't been compared with measurements.", "properties": {"density": {"bar": "met", "least_change_taken_as_resolved": "12%"}, "Young's modulus": {"bar": "missed, with an error in a change of 21% (23% among films), against a bar of 11% and 64% for predicting no change", "least_change_taken_as_resolved": "26%"}, "refractive index": {"bar": "missed, with an error in a change of 4.1% among films, against a bar of 3.5% and 19% for predicting no change", "least_change_taken_as_resolved": "7%"}, "dielectric constant κ": {"bar": "missed, with an error in a change of 37% (45% among films), against a bar of 15% and 90% for predicting no change", "least_change_taken_as_resolved": "57%"}, "Tauc gap": {"bar": "missed, with an error in a change of 23%, against a bar of 9% and 39% for predicting no change", "least_change_taken_as_resolved": "26%"}, "mean bond length": {"bar": "missed, with an error in a change of 2.7% among films, against a bar of 2% and 22% for predicting no change", "least_change_taken_as_resolved": "4%"}, "mean coordination number": {"bar": "missed, with an error in a change of 13% (15% among films), against a bar of 10% and 69% for predicting no change", "least_change_taken_as_resolved": "17%"}}}, "atoms_in_the_cell": {"Bi": 14, "Ga": 14, "O": 62, "Te": 10}, "density_g_per_cm3": 6.331, "youngs_modulus_gpa": null, "mean_coordination": 4.526, "mean_bond_length_angstrom": 2.066, "formation_energy_ev_per_atom": -1.482, "static_dielectric_constant": 20.189, "refractive_index": 2.111, "tauc_gap_ev": 3.743, "bulk_modulus_gpa": null, "shear_modulus_gpa": null, "electronic_dielectric_constant": 4.216, "hse06_gap_between_levels_at_gamma_ev": 3.722, "failures": [], "structure_from_the_learned_potential": {"cubic_cell_side_angstrom": 11.743, "positions_angstrom": {"Bi": [[0.999, 0.772, 8.986], [0.065, 5.148, 8.727], [2.773, 6.537, 0.141], [1.459, 8.744, 8.366], [3.895, 10.088, 5.727], [0.387, 9.122, 11.656], [0.532, 3.105, 0.315], [9.908, 0.297, 0.48], [3.397, 3.599, 10.062], [11.565, 2.615, 6.169], [3.566, 10.613, 10.741], [7.012, 9.871, 0.433], [5.028, 4.707, 6.006], [10.389, 4.917, 3.562]], "Ga": [[9.229, 8.683, 2.128], [4.039, 1.689, 4.745], [6.297, 7.281, 3.542], [9.086, 4.724, 10.537], [4.803, 0.677, 1.548], [10.899, 6.107, 0.483], [11.359, 10.229, 5.789], [3.654, 6.161, 3.213], [7.3, 6.355, 0.896], [1.785, 3.381, 3.711], [9.897, 9.69, 9.465], [9.71, 2.024, 9.221], [4.263, 9.273, 2.577], [8.031, 7.371, 9.795]], "O": [[1.807, 2.374, 2.134], [8.541, 3.339, 3.474], [2.624, 8.733, 11.167], [4.141, 0.629, 3.248], [2.129, 4.381, 11.742], [8.308, 8.954, 9.007], [1.92, 2.124, 10.345], [11.095, 3.063, 8.376], [9.705, 3.716, 5.858], [11.391, 8.61, 9.601], [10.111, 11.075, 8.301], [2.272, 2.12, 4.948], [5.121, 9.309, 9.652], [10.267, 0.066, 5.742], [7.431, 8.185, 1.943], [5.188, 3.116, 4.686], [8.788, 1.515, 7.641], [5.028, 10.247, 1.23], [7.187, 4.681, 5.798], [1.454, 10.778, 10.053], [5.759, 10.049, 6.973], [4.576, 0.516, 6.053], [10.966, 4.638, 10.824], [7.354, 7.957, 5.008], [4.268, 2.708, 7.835], [2.543, 4.954, 4.255], [2.141, 4.871, 8.955], [8.813, 10.441, 1.755], [8.469, 3.138, 9.983], [6.949, 7.494, 11.198], [6.303, 4.791, 0.32], [10.965, 1.157, 10.287], [9.728, 9.258, 6.15], [2.22, 6.836, 2.161], [5.103, 9.506, 4.181], [2.432, 9.64, 2.507], [4.974, 6.276, 4.591], [4.129, 4.773, 2.055], [6.556, 0.424, 0.872], [4.946, 2.469, 0.903], [4.794, 7.528, 2.365], [5.523, 1.409, 10.122], [0.338, 0.051, 1.228], [10.417, 7.864, 1.009], [10.122, 10.278, 11.175], [3.029, 0.266, 0.897], [11.46, 4.846, 1.738], [11.692, 3.353, 4.052], [8.896, 5.964, 9.203], [0.496, 7.282, 7.099], [8.252, 0.593, 10.597], [0.713, 6.892, 11.441], [3.859, 8.209, 7.248], [0.841, 10.297, 7.117], [9.848, 7.943, 3.711], [0.17, 6.403, 4.584], [8.98, 5.649, 0.387], [0.405, 9.978, 4.206], [3.561, 0.078, 8.592], [0.623, 4.556, 6.546], [2.325, 7.935, 4.645], [6.975, 5.776, 2.65]], "Te": [[1.588, 6.171, 5.836], [8.847, 11.485, 6.975], [9.149, 7.601, 5.421], [1.819, 0.382, 2.382], [6.945, 1.845, 11.281], [8.016, 3.058, 5.236], [5.807, 3.944, 1.96], [5.074, 1.014, 7.953], [5.555, 8.512, 8.038], [1.106, 8.396, 3.257]]}}, "structure_relaxed_by_dft": {"cubic_cell_side_angstrom": 11.74, "positions_angstrom": {"Bi": [[1.029, 0.707, 8.937], [0.114, 5.275, 8.79], [2.757, 6.518, 0.112], [1.555, 8.793, 8.403], [4.032, 10.022, 5.486], [0.343, 9.097, 11.615], [0.466, 3.05, 0.297], [9.856, 0.276, 0.337], [3.382, 3.54, 10.164], [11.671, 2.74, 6.14], [3.542, 10.628, 10.795], [7.039, 9.925, 0.4], [5.081, 4.776, 5.956], [10.377, 5.011, 3.54]], "Ga": [[9.22, 8.698, 2.128], [3.99, 1.705, 4.819], [6.241, 7.446, 3.529], [9.027, 4.63, 10.604], [4.767, 0.617, 1.712], [10.875, 6.093, 0.457], [11.445, 10.256, 5.856], [3.612, 6.198, 3.199], [7.232, 6.378, 0.925], [1.805, 3.436, 3.639], [9.878, 9.622, 9.347], [9.85, 2.157, 9.115], [4.212, 9.157, 2.37], [8.013, 7.286, 9.808]], "O": [[1.708, 2.314, 2.139], [8.679, 3.429, 3.421], [2.641, 8.684, 11.184], [4.17, 0.482, 3.442], [2.074, 4.335, 0.06], [8.311, 8.807, 8.894], [1.893, 2.054, 10.394], [11.213, 3.204, 8.363], [9.737, 3.791, 5.854], [11.397, 8.565, 9.517], [10.024, 11.091, 8.268], [2.236, 2.218, 4.968], [5.156, 9.472, 9.545], [10.43, 0.154, 5.75], [7.404, 8.224, 1.963], [5.17, 3.114, 4.702], [8.906, 1.616, 7.564], [4.98, 10.297, 1.163], [7.236, 4.72, 5.69], [1.389, 10.732, 10.088], [5.849, 10.071, 6.834], [4.472, 0.531, 6.161], [10.939, 4.635, 10.805], [7.406, 7.947, 5.064], [4.209, 2.617, 8.03], [2.551, 4.986, 4.297], [2.192, 4.914, 9.049], [8.832, 10.451, 1.707], [8.599, 2.939, 10.181], [6.917, 7.511, 11.196], [6.231, 4.79, 0.362], [10.945, 1.121, 10.205], [9.755, 9.361, 6.148], [2.13, 6.791, 2.126], [5.261, 9.228, 3.94], [2.422, 9.646, 2.456], [4.957, 6.359, 4.568], [4.093, 4.686, 2.165], [6.591, 0.454, 1.145], [4.945, 2.415, 1.016], [4.724, 7.416, 2.136], [5.299, 1.013, 10.357], [0.295, 11.684, 1.243], [10.403, 7.847, 1.007], [10.063, 10.191, 11.088], [2.995, 0.28, 0.99], [11.41, 4.809, 1.708], [11.714, 3.471, 4.047], [8.748, 5.796, 9.209], [0.581, 7.438, 7.013], [7.99, 0.291, 10.746], [0.678, 6.859, 11.367], [3.877, 8.38, 7.151], [0.9, 10.406, 7.221], [9.867, 8.055, 3.739], [0.293, 6.578, 4.53], [8.933, 5.657, 0.407], [0.603, 9.917, 4.347], [3.409, 11.714, 8.602], [0.626, 4.743, 6.54], [2.517, 7.904, 4.477], [6.914, 5.837, 2.697]], "Te": [[1.657, 6.265, 5.829], [8.916, 11.599, 6.864], [9.195, 7.679, 5.447], [1.722, 0.322, 2.398], [6.761, 1.658, 11.357], [8.106, 3.12, 5.171], [5.804, 3.96, 2.019], [4.946, 0.9, 8.037], [5.584, 8.602, 7.973], [1.113, 8.364, 3.258]]}}, "notes_on_the_results": {"why_null": "Values of youngs_modulus_gpa, bulk_modulus_gpa and shear_modulus_gpa that aren't known to be sound are left out."}, "run_times": ["r²SCAN response to a field in our DFT code, 8 runs (100 atoms): 32 to 45 s each on one H100.", "r²SCAN+rVV10 relaxation in our DFT code, 4 runs (100 atoms): 69 to 142 s each on 8 vCPUs (AMD EPYC, Intel Xeon).", "r²SCAN+rVV10 force constants in our DFT code, along moves proposed by the learned potential PET-MAD-S 1.6, 4 runs (100 atoms): 296 to 571 s each on 8 vCPUs (AMD EPYC, Intel Xeon)."]}